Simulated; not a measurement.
{"formula": "CsPO2F2", "space_group": "Pnma", "property": "pair of antisites", "of": {"defect": "F and O on each other's sites", "charge": 0}, "method": {"name": "r²SCAN supercell, relaxed in a fixed cell", "program": "dft", "known_error": "It wasn't checked against measurement; in our tests larger cells changed it by up to 0.52 eV, and may change it by more where the two atoms aren't neighbours or leave their sites."}, "notes": ["Two nearby atoms of unlike elements, from among F and O, were exchanged in a supercell of 72 atoms that repeats every 10.6 Å, and all atoms were relaxed in the fixed cell.", "Only the neutral defect was calculated, though in a crystal with a gap a charged one may cost less.", "An element's sites are numbered in the order in which the structure lists them.", "The remaining notes are on the crystal's structure and ground state.", "The gap in r²SCAN is typically 20 to 30% too narrow, by our tests."], "values": {"energy_to_exchange_two_nearby_atoms_eV": 0.12}, "structure": {"cell": {"a": 8.315, "b": 6.882, "c": 8.019}, "sites": [["Cs", "4c", 0.1328, 0.25, 0.1432], ["P", "4c", 0.1197, 0.25, 0.6814], ["O", "8d", 0.1188, 0.0619, 0.7699], ["F", "4c", 0.2643, 0.25, 0.5535], ["F", "4c", 0.4811, 0.25, 0.9528]], "relaxed_in": "r²SCAN", "starting_structure": "a measured one from the Crystallography Open Database"}, "ground_state": {"method": "r²SCAN", "program": "dft", "energy_above_hull_meV_per_atom": 0, "magnetic_order": "none"}, "notes_on_the_results": {"notes": ["The cheapest pair is F1–O (2.48 Å), whose exchange takes 0.12 eV.", "The mean distance to the atoms that were nearest to each site goes from 1.58 to 1.47 Å with O on F1's site (1 P) and from 1.48 to 1.60 Å with F on O's site (1 P).", "The crystal's gap in r²SCAN is 6.16 eV, and the swap leaves no level deep in it, and no free electrons or holes.", "A learned potential (PET-OMat) finds the crystal itself ready to distort, which may be its own error, so DFT started from the undistorted crystal. Other minima weren't looked for, and one may be lower. Also relaxed: F2–O (2.48 Å), 0.05 eV higher. The relaxation kept any symmetry that the pair has, which may be all that stops its atoms from going back."]}, "run_times": {"this_property": ["The learned potential PET-OMat, relaxations of a supercell with an antisite pair (72 atoms, 2 defect positions): 1.8 min on 16 vCPUs (AMD EPYC).", "r²SCAN relaxation in a fixed cell, 3 runs (72 atoms, 8 k-points): from 35 s (6 steps) to 45 s (8 steps) on 16 vCPUs (AMD EPYC), summing to 2.0 min.", "r²SCAN single point, 8 runs: from 11 s (24 atoms, 36 k-points) to 42 s (72 atoms, 8 k-points, spin-polarised) on 16 vCPUs (AMD EPYC), summing to 4.3 min.", "r²SCAN single point (24 atoms, 24 k-points): 19 s on 4 vCPUs (AMD EPYC).", "Together these used 2.2 vCPU-hours.", "Its runs, timed or not, include those on the perfect crystal."]}}